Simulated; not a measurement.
{"formula": "AlPSe3S", "space_group": "P1", "property": "surface energy and band edges", "of": {"face": "(1 1 2)", "terminations": ["Se, with Se at 0.11 Å, Se at 0.23 Å and AlP at 0.83 Å beneath it as cut", "S, with AlP at 2.06 Å beneath it as cut"]}, "method": {"name": "r²SCAN+rVV10 on a slab", "program": "dft"}, "notes": ["The cut breaks 2.0 Al–S (2.28 Å) and 2.0 Al–Se (2.40 Å) bonds per nm², for the two new faces together.", "The slab's two sides differ, so its energy and stress are their means, and any pair of numbers is in the order of the terminations.", "The slab is bare and stoichiometric. A learned potential (PET-OMat) chose its cut.", "The remaining notes are on the crystal's structure and ground state.", "The gap in r²SCAN+rVV10 is typically 20 to 30% too narrow, by our tests."], "caution": "Some of these results are doubtful; see the notes after them.", "values": {"mean_surface_energy_J_per_m2": null, "ionisation_energy_eV": null, "electron_affinity_eV": null}, "structure": {"cell": {"a": 5.7, "b": 5.774, "c": 6.051, "alpha": 61.62, "beta": 62.75, "gamma": 89.98}, "sites": [["Al", "1a", 0, 0, 0], ["P", "1a", 0.7588, 0.2481, 0.5092], ["Se", "1a", 0.1212, 0.1493, 0.2516], ["Se", "1a", 0.4078, 0.8826, 0.7619], ["Se", "1a", 0.6384, 0.5944, 0.2527], ["S", "1a", 0.8559, 0.345, 0.7494]], "relaxed_in": "r²SCAN+rVV10", "starting_structure": "a calculated one from the Open Quantum Materials Database", "slab": {"atoms": 42, "thickness_A": 21.0, "surface_cell": {"a": 6.14, "b": 8.11, "gamma": 90.0}}}, "ground_state": {"method": "r²SCAN+rVV10", "program": "dft", "energy_above_hull_meV_per_atom": 10, "magnetic_order": "none"}, "notes_on_the_results": {"notes": ["As cut, the slab has an electric field inside, from a polar cut or from charge that passes between its sides, and it wasn't relaxed. Another termination of this face needn't have one. Such a field tilts a slab's levels, and makes its energy depend on its thickness. So its figures are unreliable, and none is given as a value."], "on_the_method": {"known_error": "None applies, since it gives no value."}}, "run_times": {"this_property": ["The learned potential PET-OMat, first guess at the structure, which DFT may not use (6 atoms): 9 s on 4 vCPUs (Intel Xeon).", "The learned potential PET-OMat, screening and relaxations of candidate slabs, 6 runs (at most 128 atoms): from 61 s (1 face) to 2.6 min (12 faces) on 16 vCPUs, summing to 9.4 min.", "r²SCAN+rVV10 single point, 39 runs: from 6 s (12 atoms, 64 k-points) to 4.8 min (84 atoms, 36 k-points, cell with vacuum) on 16 vCPUs, summing to 38 min.", "r²SCAN+rVV10 single point, 7 runs: from 10 s (6 atoms, 96 k-points) to 16 s (12 atoms, 54 k-points) on 4 vCPUs (AMD EPYC), summing to 80 s.", "r²SCAN+rVV10 relaxation in a fixed cell, 6 runs (cell with vacuum): from 26 s (30 atoms, 6 k-points, 8 steps) to 64 s (48 atoms, 4 k-points, 8 steps) on 16 vCPUs (AMD EPYC), summing to 4.3 min.", "r²SCAN+rVV10 single point with band energies, 3 runs (cell with vacuum): from 68 s (42 atoms, 12 k-points, bands at 22 k-points) to 2.2 min (72 atoms, 9 k-points, bands at 20 k-points) on 16 vCPUs (AMD EPYC), summing to 4.7 min.", "r²SCAN+rVV10 single point with band energies, 2 runs (6 atoms, bands at 1 k-point): 8 s (48 k-points) and 10 s (4×4×4 k-mesh) on 4 vCPUs (AMD EPYC).", "HSE06 single point with band energies (6 atoms, 4×4×4 k-mesh, bands at 2 k-points): 15 s on 16 vCPUs (AMD EPYC).", "HSE06 single point, 3 runs (cell with vacuum): from 44 s (30 atoms, 4 k-points) to 87 s (48 atoms, 4 k-points) on 16 vCPUs (AMD EPYC), summing to 3.3 min.", "Together these used 16 vCPU-hours.", "These runs were for 12 cuts of its faces together."]}}